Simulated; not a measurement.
{"formula": "LaIrCuGe2", "space_group": "I-4m2", "property": "electric field gradients and quadrupole couplings", "method": {"name": "r²SCAN", "program": "dft", "known_error": "These runs use's own PAW data, which differ from the ground state's."}, "notes": ["The gradients are for atoms at rest. Vzz is the tensor's principal value of largest size. A coupling is the size of eQVzz/h, for the isotope's tabulated quadrupole moment Q (Stone, IAEA, INDC(NDS)-0833, 2021).", "Spin–orbit coupling is left out, which can move the gradients at and beside Ir. In our tests it moved some heavy elements' by next to nothing, and Bi's in Bi₂Se₃ by over half."], "caution": "Some of these results are doubtful; see the notes after them.", "structure": {"cell": {"a": 4.22, "c": 10.435}, "sites": [["La", "2a", 0, 0, 0], ["Ir", "2c", 0, 0.5, 0.25], ["Cu", "2d", 0, 0.5, 0.75], ["Ge", "4e", 0, 0, 0.3733]], "relaxed_in": "r²SCAN", "starting_structure": "a calculated one from the Alexandria database"}, "values": {"sites": {"La": {"Vzz_1e21_V_per_m2": -3.88, "asymmetry": 0.0, "isotope": "139La", "quadrupole_coupling_size_MHz": 19.3, "highest_NQR_line_MHz": 4.14}, "Ir": {"Vzz_1e21_V_per_m2": -15.2, "asymmetry": 0.0, "Vzz_axis": "along c", "isotope": "191Ir", "quadrupole_coupling_size_MHz": 300, "highest_NQR_line_MHz": 150}, "Cu": {"Vzz_1e21_V_per_m2": 2.86, "asymmetry": 0.0, "isotope": "63Cu", "quadrupole_coupling_size_MHz": 15.2, "highest_NQR_line_MHz": 7.6}, "Ge": {"Vzz_1e21_V_per_m2": 7.45, "asymmetry": 0.96, "isotope": "73Ge", "quadrupole_coupling_size_MHz": 35.3, "highest_NQR_line_MHz": 5.42}}}, "ground_state": {"method": "r²SCAN", "program": "dft", "energy_above_hull_meV_per_atom": 97, "magnetic_order": "none"}, "notes_on_the_results": {"notes": ["By Löwdin's projections in the DFT code, Ir's d orbitals hold 8.13 electrons, and dxy + dx²−y² − (dxz + dyz)/2 − dz² is −0.08, with z along the axis of Vzz. These counts move charge from anions to cations, so they compare only between sites with like neighbours, and to about 0.03 electron. A positive imbalance makes Vzz more positive, but uneven p orbitals, which aren't counted, often outweigh it.", "The gradient at Ir is less sure than the known error says.", "At La, Cu and Ge, a coarser mesh of k-points may change the gradient by up to a quarter, or by 0.04 × 10²¹ V/m² where it is small.", "Where the asymmetry is near 1, Vzz's sign and axis say little.", "The remaining notes are on the crystal's structure and ground state.", "Spin–orbit coupling takes the ground state's density of states at the Fermi level from 0.61 to 0.49 per eV per atom."]}, "run_times": {"this_property": ["r²SCAN single point with electric field gradients (5 atoms, 4,608 k-points): 2.4 min on 4 vCPUs (Intel Xeon).", "r²SCAN single point with electric field gradients on a coarser k-mesh as a check (5 atoms, 1,944 k-points): 24 s on 4 vCPUs (Intel Xeon).", "r²SCAN single point (5 atoms, 972 k-points): 32 s on 4 vCPUs (Intel Xeon).", "Together these used 13 vCPU-minutes."]}}